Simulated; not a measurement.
{"formula": "MnPd2", "space_group": "Pnma", "property": "pair of antisites", "of": {"defect": "Mn and Pd on each other's sites", "charge": 0}, "method": {"name": "r²SCAN supercell, relaxed in a fixed cell", "program": "dft", "known_error": "It wasn't checked against measurement; in seven tests a larger cell changed it by up to 0.34 eV, and may change it by more where the two atoms aren't neighbours or leave their sites."}, "notes": ["Two nearby atoms of unlike elements, from among Mn and Pd, were exchanged in an antiferromagnetic supercell of 48 atoms that repeats every 9.7 Å, and all atoms were relaxed in the fixed cell.", "An element's sites are numbered in the order in which the structure lists them.", "The remaining notes are on the crystal's structure and ground state.", "r²SCAN can give a metal moments that are too large, or that the real one lacks, and can choose the wrong order.", "r²SCAN's large moments on Mn made several metals' volumes over 5% too large in our tests."], "structure": {"cell": {"a": 5.465, "b": 4.004, "c": 8.144}, "sites": [["Mn", "4c", 0.1465, 0.25, 0.0932], ["Pd", "4c", 0.0956, 0.25, 0.7617], ["Pd", "4c", 0.1428, 0.25, 0.4237]], "relaxed_in": "r²SCAN", "starting_structure": "a calculated one from the Materials Project"}, "values": {"energy_to_exchange_two_nearby_atoms_eV": 0.58}, "ground_state": {"method": "r²SCAN", "program": "dft", "energy_above_hull_meV_per_atom": 0, "magnetic_order": "antiferromagnetic"}, "notes_on_the_results": {"notes": ["The cheapest pair is Mn–Pd1 (2.71 Å), whose exchange takes 0.58 eV.", "The mean distance to the atoms that were nearest to each site goes from 2.77 to 2.77 Å with Pd on Mn's site (3 Mn and 9 Pd, which end at 2.63 to 2.89 Å) and from 2.76 to 2.74 Å with Mn on Pd1's site (8 Pd and 4 Mn, which end at 2.63 to 2.83 Å).", "The exchanged atoms' moments: Mn +4.1 μB, against +4.2 on its own site. Each is counted in a sphere whose size follows the atom's shortest bond, so part of a change can come from that.", "A learned potential (PET-OMat) gave DFT its first guesses, and found no other low minimum by pushing the atoms around this pair, leaving aside any in which it goes back. Also relaxed: Mn–Pd1 (2.68 Å), 0.11 eV higher; Mn–Pd1 (2.81 Å), 0.21 eV higher; Mn–Pd2 (2.69 Å), 0.26 eV higher; Mn–Pd2 (2.72 Å), 0.32 eV higher; Mn–Pd2 (2.76 Å), 0.37 eV higher. Part of that comparison is only on the relaxation's coarser k-points."]}, "run_times": {"this_property": ["The learned potential PET-OMat, relaxations of a supercell with an antisite pair (48 atoms, 6 defect positions): 15 s on 16 vCPUs (Intel Xeon).", "r²SCAN relaxation in a fixed cell, 9 runs (48 atoms, 3×3×3 k-mesh, spin-polarised, 4 steps): 89 s to 2.8 min each on 16 vCPUs (AMD EPYC), summing to 20 min.", "r²SCAN single point, 21 runs (spin-polarised): from 37 s (12 atoms, 864 k-points) to 11 min (48 atoms, 6×6×6 k-mesh) on 16 vCPUs (AMD EPYC), summing to 47 min.", "r²SCAN single point (12 atoms, 108 k-points, spin-polarised): 37 s on 4 vCPUs (AMD EPYC).", "Together these used 18 vCPU-hours.", "Its runs, timed or not, include those on the perfect crystal."]}}